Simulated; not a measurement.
{"formula": "PbHfO3", "space_group": "Pbam", "property": "the elastic constants, and the bulk, shear and Young's moduli, in a hybrid", "method": {"name": "small strains in a hybrid, starting from the crystal as relaxed in PBE0", "program": "dft", "run_in": "PBE0", "as_run": ["The DFT code strained the relaxed crystal in PBE0. Its stresses are corrected for a coarse k-mesh by runs of r²SCAN."], "in_general": "The crystal is strained slightly along each independent direction, in the hybrid that relaxed it and its own magnetic order. Each cell's atoms are relaxed on a coarse k-mesh, and r²SCAN's change of stress on a fine one corrects for that, except in a magnetic or correlated insulator, or where a strain nearly closes r²SCAN's gap. The moduli are Hill's means at 0 K. The DFT code relaxes the crystal and each strained cell's atoms, and gives the stresses. Our own scripts combine them and fit the constants."}, "notes": ["The DFT code strained the relaxed crystal in PBE0. Its stresses are corrected for a coarse k-mesh by runs of r²SCAN."], "values": {"bulk_modulus_in_GPa": 129, "shear_modulus_in_GPa": 78, "Young's_modulus_in_GPa": 195}, "structure": {"cell": {"a": 5.885, "b": 11.738, "c": 8.191}, "sites": [["Pb", "4g", 0.201, 0.1315, 0], ["Pb", "4h", 0.1939, 0.1259, 0.5], ["Hf", "8i", 0.2405, 0.3767, 0.2504], ["O", "4e", 0, 0, 0.2917], ["O", "4f", 0, 0.5, 0.267], ["O", "4g", 0.2029, 0.8997, 0], ["O", "4h", 0.2255, 0.8473, 0.5], ["O", "8i", 0.0301, 0.2389, 0.2236]], "relaxed_in": "PBE0", "starting_structure": "a measured one from the Crystallography Open Database"}, "notes_on_the_results": {"notes": ["Elastic constants in GPa (atoms relaxed under strains of about 1%, x along a and y in the plane of a and b): C₁₁ = 190, C₁₂ = 79.3, C₁₃ = 59.8, C₂₂ = 271, C₂₃ = 91.7, C₃₃ = 257, C₄₄ = 78.5, C₅₅ = 68.1, C₆₆ = 84.1.", "A polycrystal, by Hill's mean: bulk modulus 129 GPa, shear modulus 78.0 GPa, Young's modulus 195 GPa, Poisson's ratio 0.25.", "Held at the hybrid's lattice and not its own, and with its atoms relaxed, r²SCAN gives a bulk modulus of 131 GPa and a shear modulus of 78.0 GPa."]}, "run_times": {"this_calculation": ["r²SCAN relaxation in a fixed cell for the elastic constants, 7 runs (40 atoms, 36 k-points): from 36 s (6 steps) to 62 s (5 steps) on 16 vCPUs, summing to 5.5 min.", "PBE0 relaxation in a fixed cell for the elastic constants, 6 runs (40 atoms, 4 k-points): from 31 s (5 steps) to 2.3 min (6 steps) on 16 vCPUs, summing to 5.7 min.", "r²SCAN single point for the elastic constants, 6 runs (40 atoms, 4 k-points): 8 to 9 s each on 4 vCPUs (AMD EPYC), summing to 50 s.", "r²SCAN single point for the elastic constants, 6 runs (40 atoms, 36 k-points): 11 to 21 s each on 16 vCPUs, summing to 84 s.", "Together these used 3.4 vCPU-hours."]}}